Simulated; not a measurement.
{"material": "amorphous SiO₂/largely crystalline HfO₂ with an oxide layer of 75% Zr and 25% Lu", "family": "dipole layers between amorphous silica and largely crystalline hafnia", "design": {"dopant": "Zr", "codopant": "Lu", "share": 25}, "added_cations_1e14_per_cm2": {"Lu": 1.81, "Zr": 5.44}, "method": "Learned potentials made this structure. NEP89 quenched the two films, and PET-MAD relaxed them, and then, with every mass set to 25 u, melted the middle of the stack at 5000 K, held it at 3200 K for 4.5 ps, cooled it to 1400 K in 9 ps and then to 100 K, and relaxed it. r²SCAN at 500 eV (PAW, Γ point, dipole correction) then relaxed it for up to 12 steps, towards 0.12 eV/Å. Atoms tagged 0 stayed where the potentials put them, and those tagged 2 moved as one body. The undoped stacks' and crystalline oxides' values were calculated beforehand in the DFT code, with the same PAW files. A threshold shift is the vacuum step of a blank, which is the same stack with a layer of HfO₂, less this stack's.", "check_against_measurements": "This method missed its check: for six elements, differences between mean shifts were 0.32 V off, where 0.25 was allowed and predicting no change gives 0.44. That supports a large change's direction, and not its size. The other quantities are unchecked. No measured shift was compared for Lu. No measured shift was compared for Zr.", "limits": "There is no silicon channel, gate metal or fixed charge, and the layer was put at the interface by hand. The potentials have no explicit long-range electrostatics. PET-MAD's energies favour large dipoles more than r²SCAN's do, so it probably exaggerates differences between layers. The slab's free faces can set its gap. The melt's height is fixed by an assumed volume for each oxide, which the added thickness mostly repeats.", "note": "This is one small glass. Its step scatters from glass to glass by 0.6 to 1.2 V, depending on the layer, so only the mean of many is a prediction. A state's shares are as the DFT code divides it among the atoms, and another division would give other shares.", "zero_of_the_shifts": "The blank only adds HfO₂ to HfO₂, which should shift nothing, yet its vacuum step lies 0.26 ± 0.05 V from that of the stack with no layer, for an unknown cause. So the zero of these shifts is unsure by about that much, and those from the blank were mostly more negative than the measured ones. This layer's mean shift is negative from the blank and positive from the stack with no layer, so the calculation doesn't show which way it moves a threshold.", "threshold_shift_of_all_cells_V": {"mean": -0.093, "standard_error": 0.061, "cells": 127, "mean_from_the_stack_with_no_layer": 0.165}, "r2SCAN": {"vacuum_step_hafnia_less_silica_eV": -1.496, "slab_gap_eV": 4.228, "highest_filled_state_shares": {"O": 0.96, "Si": 0.01, "Hf": 0.0, "Lu": 0.0, "Zr": 0.02}, "lowest_empty_state_shares": {"O": 0.39, "Si": 0.0, "Hf": 0.61, "Lu": 0.0, "Zr": 0.0}, "threshold_shift_V": -0.126, "largest_force_left_eV_per_angstrom": 0.101, "dopants": {"Lu": {"effective_coordination_number": 4.44, "oxygen_bond_angstrom": 2.137, "share_of_its_oxygens_on_Si": 0.78, "share_of_its_oxygens_on_Hf": 0.0}, "Zr": {"effective_coordination_number": 4.79, "oxygen_bond_angstrom": 2.039, "share_of_its_oxygens_on_Si": 0.58, "share_of_its_oxygens_on_Hf": 0.21}}, "Si_O_Si_bridges": 39, "oxygens_on_one_Si": 18, "O_O_bonds": 0}, "structure_from_the_learned_potentials": {"cell_angstrom": [10.5, 10.5, 29.0], "elements": "O Si O Si O O O Si Si Si Si O O O O O O O Si O O O O O O O O Si Si O O O Si Si Si Si O O O O O Si O Si Si O O Si O O O Si Si Si O O Si O O O O O O O O O O Si Si O O Si O O O O Hf O Hf O Hf O O O O O O O Hf O O O O Hf O Hf Hf Hf Hf Hf O O O O O O O O Hf Hf O O O O O O O O Hf Hf O O Hf O Hf O O Hf O Hf O Hf O O Hf O Hf O Hf Hf O Hf O O O Lu O Zr Zr O Zr O O O O O Zr O Zr O O O Lu O O Zr O", "tags": "11100011011101111000110011011101001011001111000111100000000100000100000112211211111112122112122122112222121111211122211212222222211211212212112211111111111111111111111", "positions_angstrom": [[5.292, 6.622, 11.442], [6.319, 0.228, 15.343], [6.206, 2.527, 9.509], [8.991, 2.382, 6.297], [5.299, 9.043, 7.196], [9.316, 6.219, 5.211], [2.101, 2.713, 16.229], [5.286, 10.463, 12.588], [4.609, 7.704, 7.779], [6.508, 5.932, 15.206], [5.184, 2.486, 10.731], [1.925, 0.289, 10.488], [9.418, 9.768, 7.559], [6.408, 10.252, 13.751], [7.046, 5.457, 9.757], [0.595, 8.598, 12.391], [4.372, 5.134, 9.466], [3.86, 3.095, 8.085], [1.38, 1.75, 6.656], [6.755, 5.609, 5.204], [0.412, 4.421, 18.155], [4.607, 7.883, 9.37], [10.026, 8.776, 5.21], [5.055, 3.831, 5.945], [3.65, 2.143, 10.36], [8.487, 1.347, 10.117], [8.08, 2.36, 7.651], [4.594, 8.042, 10.987], [0.471, 4.924, 10.413], [0.68, 6.291, 11.322], [10.437, 7.407, 7.409], [5.472, 3.964, 11.482], [5.292, 5.45, 5.877], [2.692, 6.386, 6.228], [2.778, 1.076, 9.386], [8.342, 5.941, 8.837], [3.162, 8.38, 11.597], [9.733, 5.42, 9.459], [0.071, 2.704, 6.57], [8.96, 0.892, 5.593], [1.845, 4.467, 9.617], [10.486, 0.39, 14.374], [0.014, 3.733, 11.343], [10.35, 7.719, 11.269], [9.948, 10.167, 6.06], [8.339, 5.241, 7.396], [8.464, 3.611, 5.378], [7.456, 1.596, 8.945], [5.532, 9.316, 11.478], [8.807, 7.612, 11.755], [7.191, 4.528, 14.712], [4.161, 2.634, 6.562], [5.199, 0.071, 7.711], [8.218, 5.172, 5.777], [0.951, 0.298, 6.058], [2.693, 2.35, 5.891], [10.4, 7.28, 5.778], [2.547, 5.174, 7.321], [3.906, 0.121, 8.69], [10.398, 8.474, 9.81], [8.208, 7.57, 8.678], [5.4, 6.366, 7.244], [3.919, 6.022, 5.194], [6.625, 0.3, 8.419], [1.715, 1.569, 8.22], [5.638, 1.483, 11.964], [4.995, 1.237, 6.585], [9.597, 8.398, 8.409], [3.162, 4.442, 8.649], [3.12, 7.67, 7.122], [1.366, 6.71, 5.376], [5.606, 5.349, 10.497], [4.945, 5.498, 15.387], [1.844, 9.706, 23.802], [1.844, 6.208, 23.806], [1.692, 5.985, 16.14], [4.174, 4.471, 19.597], [1.842, 2.705, 23.802], [6.482, 9.712, 18.159], [0.232, 6.145, 20.108], [4.067, 0.948, 19.621], [2.923, 6.179, 19.769], [2.944, 2.684, 19.598], [5.384, 6.273, 20.149], [9.985, 1.526, 15.388], [4.249, 4.458, 21.792], [7.745, 8.322, 18.899], [9.498, 4.464, 21.791], [2.994, 7.956, 23.378], [5.31, 7.969, 18.124], [10.419, 9.687, 20.07], [9.502, 7.956, 21.793], [2.424, 4.88, 13.882], [2.991, 0.956, 23.375], [6.769, 0.958, 21.989], [1.604, 6.225, 18.174], [0.408, 9.706, 22.273], [5.659, 6.208, 22.277], [3.98, 7.975, 19.666], [9.466, 7.755, 19.678], [9.495, 0.962, 21.79], [1.524, 4.458, 21.988], [9.535, 9.71, 23.741], [9.533, 2.71, 23.742], [3.047, 4.571, 17.839], [9.536, 6.208, 23.748], [8.127, 2.55, 13.332], [4.174, 2.662, 14.745], [1.452, 9.679, 18.473], [9.51, 4.367, 19.616], [6.773, 4.459, 21.986], [2.658, 8.068, 18.071], [0.255, 2.718, 20.128], [5.825, 4.453, 18.351], [4.245, 0.957, 21.792], [7.096, 6.207, 23.805], [4.286, 9.709, 23.75], [0.33, 0.994, 18.215], [6.824, 2.594, 18.521], [8.24, 0.958, 23.374], [2.756, 9.778, 19.973], [4.286, 6.205, 23.746], [8.245, 7.957, 23.376], [1.528, 7.957, 21.986], [2.991, 4.455, 23.376], [7.092, 2.71, 23.803], [6.776, 7.956, 21.988], [5.655, 2.709, 22.276], [7.094, 9.706, 23.803], [9.48, 1.104, 19.715], [1.539, 10.408, 14.785], [5.656, 9.706, 22.277], [8.337, 3.355, 17.428], [5.354, 9.735, 20.076], [0.406, 2.708, 22.273], [8.2, 2.824, 19.987], [8.243, 4.458, 23.376], [1.52, 0.957, 21.986], [1.557, 2.702, 18.141], [0.408, 6.209, 22.276], [5.401, 2.668, 20.163], [6.638, 6.421, 18.445], [4.25, 7.963, 21.795], [4.282, 2.707, 23.745], [6.754, 7.145, 14.182], [9.446, 2.081, 11.808], [2.789, 0.65, 17.736], [0.691, 5.742, 14.407], [2.012, 9.95, 12.266], [0.376, 0.871, 12.83], [8.69, 3.032, 15.382], [7.205, 6.323, 16.608], [6.768, 1.79, 15.465], [4.766, 0.014, 15.778], [3.786, 0.125, 13.183], [9.73, 7.073, 14.454], [3.125, 1.048, 15.514], [9.283, 9.84, 14.238], [3.27, 4.442, 15.569], [0.197, 7.93, 18.135], [10.128, 4.253, 14.859], [7.143, 9.73, 16.288], [6.072, 3.063, 13.7], [8.284, 5.954, 19.5], [5.447, 1.078, 18.148], [8.4, 8.154, 13.65], [7.866, 0.633, 18.717]]}, "structure_after_r2SCAN": {"cell_angstrom": [10.5, 10.5, 29.0], "elements": "O Si O Si O O O Si Si Si Si O O O O O O O Si O O O O O O O O Si Si O O O Si Si Si Si O O O O O Si O Si Si O O Si O O O Si Si Si O O Si O O O O O O O O O O Si Si O O Si O O O O Hf O Hf O Hf O O O O O O O Hf O O O O Hf O Hf Hf Hf Hf Hf O O O O O O O O Hf Hf O O O O O O O O Hf Hf O O Hf O Hf O O Hf O Hf O Hf O O Hf O Hf O Hf Hf O Hf O O O Lu O Zr Zr O Zr O O O O O Zr O Zr O O O Lu O O Zr O", "tags": "11100011011101111000110011011101001011001111000111100000000100000100000112211211111112122112122122112222121111211122211212222222211211212212112211111111111111111111111", "positions_angstrom": [[5.36, 6.57, 11.44], [6.641, 0.092, 15.196], [6.191, 2.556, 9.408], [8.991, 2.382, 6.297], [5.299, 9.043, 7.196], [9.316, 6.219, 5.211], [2.393, 2.393, 15.859], [5.464, 10.439, 12.45], [4.609, 7.704, 7.779], [6.775, 5.703, 14.883], [5.185, 2.489, 10.64], [1.942, 0.255, 10.469], [9.418, 9.768, 7.559], [6.659, 10.435, 13.545], [7.069, 5.418, 9.742], [0.689, 8.57, 12.335], [4.373, 5.11, 9.485], [3.86, 3.095, 8.085], [1.38, 1.75, 6.656], [6.755, 5.609, 5.204], [0.781, 4.002, 17.74], [4.629, 7.843, 9.365], [10.026, 8.776, 5.21], [5.055, 3.831, 5.945], [3.637, 2.151, 10.342], [8.476, 1.316, 10.086], [8.08, 2.36, 7.651], [4.688, 7.979, 10.972], [0.48, 4.908, 10.396], [0.73, 6.24, 11.367], [10.437, 7.407, 7.409], [5.537, 3.913, 11.445], [5.292, 5.45, 5.877], [2.692, 6.386, 6.228], [2.778, 1.069, 9.376], [8.342, 5.941, 8.837], [3.263, 8.296, 11.598], [9.747, 5.46, 9.476], [0.071, 2.704, 6.57], [8.96, 0.892, 5.593], [1.839, 4.453, 9.603], [10.736, 0.297, 14.319], [0.029, 3.724, 11.333], [10.399, 7.689, 11.254], [9.948, 10.167, 6.06], [8.339, 5.241, 7.396], [8.464, 3.611, 5.378], [7.446, 1.598, 8.922], [5.656, 9.244, 11.399], [8.887, 7.577, 11.785], [7.557, 4.375, 14.336], [4.161, 2.634, 6.562], [5.199, 0.071, 7.711], [8.218, 5.172, 5.777], [0.951, 0.298, 6.058], [2.693, 2.35, 5.891], [10.4, 7.28, 5.778], [2.547, 5.174, 7.321], [3.906, 0.121, 8.69], [10.428, 8.439, 9.797], [8.208, 7.57, 8.678], [5.4, 6.366, 7.244], [3.919, 6.022, 5.194], [6.625, 0.3, 8.419], [1.715, 1.569, 8.22], [5.73, 1.425, 11.764], [4.995, 1.237, 6.585], [9.597, 8.398, 8.409], [3.162, 4.442, 8.649], [3.12, 7.67, 7.122], [1.366, 6.71, 5.376], [5.638, 5.304, 10.487], [5.248, 5.152, 15.012], [2.193, 9.268, 23.398], [2.194, 5.77, 23.402], [1.998, 5.659, 15.743], [4.51, 4.058, 19.192], [2.191, 2.267, 23.399], [6.829, 9.267, 17.82], [0.591, 5.716, 19.679], [4.393, 0.537, 19.244], [3.264, 5.766, 19.401], [3.29, 2.29, 19.211], [5.72, 5.841, 19.766], [10.304, 1.426, 15.368], [4.598, 4.02, 21.389], [8.105, 7.902, 18.533], [9.847, 4.025, 21.388], [3.344, 7.518, 22.974], [5.661, 7.535, 17.751], [10.791, 9.249, 19.682], [9.851, 7.517, 21.389], [2.702, 4.562, 13.492], [3.34, 0.518, 22.971], [7.119, 0.52, 21.585], [1.933, 5.809, 17.805], [0.758, 9.268, 21.869], [6.008, 5.769, 21.873], [4.317, 7.551, 19.271], [9.833, 7.323, 19.288], [9.844, 0.524, 21.386], [1.873, 4.02, 21.584], [9.884, 9.272, 23.337], [9.882, 2.272, 23.339], [3.4, 4.214, 17.449], [9.886, 5.769, 23.344], [8.4, 2.237, 13.282], [4.541, 2.375, 14.535], [1.79, 9.251, 18.078], [9.791, 3.908, 19.13], [7.123, 4.021, 21.583], [3.007, 7.65, 17.685], [0.583, 2.293, 19.7], [6.159, 4.036, 17.959], [4.594, 0.519, 21.389], [7.445, 5.769, 23.402], [4.635, 9.27, 23.346], [0.66, 0.548, 17.839], [7.153, 2.17, 18.104], [8.59, 0.52, 22.97], [3.104, 9.355, 19.573], [4.635, 5.767, 23.342], [8.594, 7.519, 22.973], [1.878, 7.519, 21.583], [3.34, 4.017, 22.973], [7.442, 2.271, 23.4], [7.125, 7.518, 21.585], [6.004, 2.271, 21.872], [7.444, 9.268, 23.399], [9.808, 0.663, 19.322], [1.753, 10.15, 14.625], [6.006, 9.268, 21.874], [8.745, 3.237, 17.268], [5.706, 9.294, 19.694], [0.755, 2.27, 21.87], [8.523, 2.348, 19.608], [8.592, 4.02, 22.972], [1.869, 0.519, 21.582], [1.87, 2.259, 17.781], [0.757, 5.77, 21.873], [5.76, 2.245, 19.748], [6.999, 5.989, 18.123], [4.6, 7.525, 21.392], [4.632, 2.269, 23.341], [6.944, 7.016, 13.983], [9.659, 1.921, 11.686], [3.111, 0.31, 17.391], [1.004, 5.538, 13.959], [2.138, 9.867, 12.23], [0.629, 0.855, 12.81], [9.035, 2.941, 15.19], [7.528, 6.004, 16.276], [7.118, 1.624, 15.596], [5.102, -0.251, 15.551], [3.97, 0.037, 13.085], [10.054, 6.894, 14.375], [3.455, 0.753, 15.222], [9.517, 9.784, 14.168], [3.52, 4.147, 15.211], [0.538, 7.524, 17.729], [10.448, 4.056, 14.462], [7.454, 9.392, 15.902], [6.368, 2.849, 13.536], [8.638, 5.556, 19.174], [5.786, 0.615, 17.825], [8.677, 8.02, 13.744], [8.223, 0.22, 18.277]]}, "run_times": ["melt and quench of 2 cells with the learned potential PET-MAD, 64 runs (167 atoms): 2,313 to 8,141 s each on 4 vCPUs (AMD EPYC, Intel Xeon).", "r²SCAN relaxation, 128 runs (167 atoms): 123 to 738 s each on 16 vCPUs (AMD EPYC, Intel Xeon).", "HSE06 single point, 4 runs (167 atoms): 659 to 696 s each on 16 vCPUs (AMD EPYC)."]}